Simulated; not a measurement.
{"step": "Ir(CH2CHCH2)3* + O* → Ir(CH2CHCH2)2(CH2CHCH)* + OH*", "face": "Ir(111)", "about": "Part of a network of reactions for the thermal atomic layer deposition of Ir on itself. The slab was cut from the crystal at rev-vdW-DF2's lattice (a = 3.859 Å), and is 11.1 Å thick, with its lowest 67% of atoms held. In rev-vdW-DF2's tests of this slab with Cl, CO and an adatom, a finer k-mesh than the energies' moved an energy of adsorption by up to 0.02 eV (1.0%), a wider cell (where the site was the same) by 0.05 eV (2.3%), and more held layers by 0.06 eV (2.9%), where the percentages are of those energies' mean size.", "method": "Plane-wave PAW DFT in our DFT code. rev-vdW-DF2 made the structures and vibrations, from starts that learned potentials proposed, and r²SCAN+rVV10, optB88-vdW and RPBE are single points on those structures. optB88-vdW is close kin to rev-vdW-DF2, so their agreement shows little, and RPBE has no dispersion, so it binds large fragments too weakly. A star marks what is adsorbed. Each fragment is alone in its cell on a clean face, where a film that grows is crowded and rough. Energies are electronic, with no zero-point energy unless they say so. The slab is Ir150, with its lowest 100 atoms held, in a cell of 1.61 nm² by 32.5 Å, with a dipole correction. Its k-mesh is 2×2 shifted for structures and 3×3 shifted for energies, which are extrapolated from a Gaussian smearing of 0.2 eV. Each energy had a search for lower electronic states. rev-vdW-DF2's also tested for a magnet, and the other methods have spin only where it found one. Wavenumbers are with the slab held still, so by the reduced mass the stretch of a bond to one of its atoms is too low, by up to about half where that atom is much the lighter. Reactants and products are each at their lowest found, and apart, from runs that aren't among those timed here. For a metal complex that any cycle doses, a whole silane, H2, O2, O3 and N2O, that is only among the forms in which it lands from the gas. Atoms count as bonded within 1.22 times the sum of their covalent radii plus 0.1 Å, and hollows of different stacking aren't told apart.", "search": "The learned potential PET-MAD began 18 scans and 40 guesses with the bonds half made, and refined the lowest, which it also tried at 24 other places. Another learned potential climbed from 32 copies of the lowest tops. DFT tried 3 of the lowest paths, and a lower one may exist. Moves between sites and conformers are taken to be faster than the step. One calculator jumped between all these structures, which is the likely cause of any warning on its trajectory's energy.", "known_errors": ["Against 15 barriers of small molecules on Ru, Rh, Ir and NiAl, derived from measurements (three are those of functionals that match molecular beams, one of them RPBE), the mean absolute error was 0.41 eV (46% of the mean size) in rev-vdW-DF2, 0.50 (55%) in r²SCAN+rVV10, 0.35 (39%) in optB88-vdW and 0.16 (18%) in RPBE. On average rev-vdW-DF2 put the 7 from the gas 0.56 eV (77%) too low, the 5 splittings on the surface 0.29 eV (31%) too low and the 3 recombinations 0.28 eV (22%) too high. In rev-vdW-DF2, 29 differences between them of over 0.2 eV (0.87 on average) were 58% off, and 86% had the right sign. So rev-vdW-DF2 missed our pass mark (0.2 eV and 25%, with differences under 50% off and 85% right in sign). RPBE met it. Trends between faces are barely tested. No measured case had a halogen, a precursor or a large ligand, or was on Mo or a silicide.", "In all 26 whole reactions that were checked against tabulated enthalpies (of metal halides, carbonyls and RuO₄), all four methods put the way from the gaseous precursor to the film too far uphill, by a mean 1.6 to 1.9 eV a molecule (47% to 57% of the mean size). Their spread doesn't show this error, and how it's shared among the steps is unknown.", "A random 162 steps were searched again on PET-MAD alone, about three times as hard and from another seed. In rev-vdW-DF2 its top was over 0.1 eV lower (about 14% of a typical barrier) in 24, and that much higher in 11. Only 10 of the lower ones were converged saddles that lead to the products, and those were at most 0.5 eV lower.", "As a test of the program alone, VASP made r²SCAN+rVV10 single points on the same structures for 1099 steps of smaller fragments without spin. Its barriers differed from our DFT code's by a mean 0.004 eV (0.6% of their mean size), and by at most 0.03."], "outcome": "The top is a saddle that was converged on DFT's forces, with a negative curvature along its mode. DFT relaxations from its two sides gave the structures before and after it. Those could stop at 0.05 eV/Å, so either may be a shelf and no true minimum.", "top_above_the_reactants_eV": {"rev-vdW-DF2": 0.97, "r²SCAN+rVV10": 0.95, "optB88-vdW": 1.04, "RPBE": 1.13, "range": "0.18 eV, 18% of their mean size (0.09 eV without RPBE)"}, "reaction_energy_eV": {"rev-vdW-DF2": -2.39, "r²SCAN+rVV10": -2.73, "optB88-vdW": -2.19, "RPBE": -1.2, "range": "1.53 eV, 72% of their mean size (0.54 eV without RPBE)", "signs": "agree"}, "rates": {"about": "By transition-state theory, at kT/h over the highest in free energy of the top and the two sides, with no tunnelling, diffusion or count of equivalent paths. Where two fragments meet, a constant is per site, and is to be multiplied by both coverages. The adsorbate's atoms vibrate harmonically on a rigid slab, with imaginary modes and those under 50 cm⁻¹ raised to that, which understates the entropy of what is loosely bound.", "°C": [200, 300, 400], "forward": {"rev-vdW-DF2_zero_point_change_to_the_top_eV": -0.12, "rev-vdW-DF2_prefactor_over_the_top_at_300_°C_per_s": "1.5e+13", "log10_rate_constant_per_s": {"rev-vdW-DF2": [4.0, 5.7, 6.8], "r²SCAN+rVV10": [4.2, 5.8, 7.0], "optB88-vdW": [3.3, 5.1, 6.3], "RPBE": [2.3, 4.3, 5.6], "range": [1.9, 1.5, 1.4], "range_without_RPBE": [0.9, 0.7, 0.7]}}, "backward": {"rev-vdW-DF2_zero_point_change_to_the_top_eV": -0.12, "rev-vdW-DF2_prefactor_over_the_top_at_300_°C_per_s": "3.5e+14", "log10_rate_constant_per_s": {"rev-vdW-DF2": [-20.0, -13.9, -9.6], "r²SCAN+rVV10": [-23.4, -16.7, -12.0], "optB88-vdW": [-18.6, -12.7, -8.6], "RPBE": [-9.0, -4.8, -1.9], "range": [14.4, 11.9, 10.1], "range_without_RPBE": [4.8, 4.0, 3.4]}}}, "in_rev-vdW-DF2": {"apart": {"Ir(CH2CHCH2)3*": "C to 1 Ir (×2)", "O*": "O to 3 Ir", "Ir(CH2CHCH2)2(CH2CHCH)*": "Ir to 3 Ir; C to 1 Ir (×5)", "OH*": "O to 2 Ir"}, "along_the_path": {"before": {"eV_against_the_top_on_the_structures_mesh": -0.56, "parting_C18–H19_Å": 1.15, "forming_H19–O26_Å": 2.41, "bonded": "C to 1 Ir (×3); O to 3 Ir"}, "top": {"eV_against_the_top_on_the_structures_mesh": 0.0, "parting_C18–H19_Å": 1.36, "forming_H19–O26_Å": 1.33, "bonded": "C to 1 Ir (×3); O to 2 Ir"}, "after": {"eV_against_the_top_on_the_structures_mesh": -0.55, "parting_C18–H19_Å": 2.24, "forming_H19–O26_Å": 1.0, "bonded": "C to 1 Ir (×3); O to 2 Ir"}}, "at_the_top": {"bonds_to_the_slab_Å": {"C18–Ir(s)": [2.16], "C21–Ir(s)": [2.29], "C23–Ir(s)": [2.16], "O26–Ir(s)": [2.06, 2.08]}, "own_bonds_Å": {"Ir1–C2": 2.15, "Ir1–C5": 2.11, "C2–C5": 1.43, "Ir1–C7": 2.16, "C5–C7": 1.43, "Ir1–C10": 2.11, "Ir1–C13": 2.15, "C10–C13": 1.44, "Ir1–C15": 2.22, "C13–C15": 1.41, "Ir1–C18": 2.23, "C18–H19": 1.36, "C18–C21": 1.48, "C21–C23": 1.43}, "bader_charge_e": -0.35, "bader_charges_e": {"Ir1": 0.59, "C2": -0.09, "C5": -0.06, "C7": -0.15, "C10": -0.07, "C13": -0.08, "C15": -0.09, "C18": -0.43, "C21": -0.07, "C23": -0.09, "O26": -0.87}, "work_function_eV": {"clean": 5.75, "with_it": 4.16}, "d_band_centre_of_the_bonded_atoms_when_clean_eV": -2.13, "largest_move_of_a_slab_atom_Å": 0.19, "wavenumbers_cm-1": "1267i 21 36 40 64 75 112 120 128 166 192 209 216 289 335 351 361 384 407 409 420 448 455 494 529 567 580 589 704 749 789 792 794 818 882 902 906 907 920 937 956 959 966 975 1000 1005 1008 1025 1056 1160 1166 1172 1199 1202 1216 1288 1354 1371 1377 1435 1441 1447 1462 1473 2752 2963 2995 2998 3005 3008 3008 3011 3067 3086 3087 3090 3099 3117", "structure_Å": "Ir1 0.00 0.00 4.19; C2 0.33 0.48 6.26; H3 1.30 0.98 6.31; H4 -0.47 0.98 6.82; C5 0.26 -0.93 6.07; H6 -0.60 -1.51 6.44; C7 1.21 -1.50 5.17; H8 2.24 -1.12 5.17; H9 1.10 -2.54 4.87; C10 -2.06 0.33 4.49; H11 -2.68 -0.52 4.19; H12 -2.26 0.73 5.49; C13 -1.61 1.21 3.44; H14 -1.89 1.04 2.40; C15 -0.58 2.10 3.77; H16 -0.04 2.61 2.96; H17 -0.53 2.60 4.75; C18 0.89 -0.41 2.19; H19 -0.40 -0.86 2.14; H20 1.30 0.60 2.43; C21 1.95 -1.44 2.20; H22 2.96 -1.06 2.42; C23 1.76 -2.85 2.30; H24 2.59 -3.45 2.69; H25 0.77 -3.23 2.54; O26 -1.49 -1.42 1.63; Ir(s) 0.70 -0.09 0.06; Ir(s) 2.02 -2.52 0.19; Ir(s) -0.78 -2.53 0.05; Ir(s) -2.09 -0.18 0.07"}}, "notes": ["Ir(CH2CHCH2)3* is taken as it lands from the gas, with no full bond from its Ir to the slab. A form with one may be much lower, and may be the one in which it lands on another face.", "Whatever has over nine atoms other than H is in a wider cell than the rest. Each energy is taken against its own cell's clean slab."], "run_times": ["a search for a fragment's poses with the learned potential PET-MAD (175 atoms): 2,022 s on 16 vCPUs (AMD EPYC).", "a search for a step's saddles with the learned potential PET-MAD (176 atoms): 5,390 s on 16 vCPUs (AMD EPYC).", "rev-vdW-DF2 search for a saddle and its ends in our DFT code, with the learned potential PET-MAD choosing the steps (176 atoms): 6,060 s on 16 vCPUs (AMD EPYC).", "rev-vdW-DF2 relaxation of a slab in our DFT code (150 atoms): 177 s on 16 vCPUs (AMD EPYC).", "a run of our DFT code that needed more memory, 2 runs (150 to 176 atoms): 257 to 468 s each on 16 vCPUs (AMD EPYC).", "rev-vdW-DF2 single point on a slab in our DFT code, with a search for lower electronic states, 2 runs (150 to 176 atoms): 886 to 979 s each on 32 vCPUs (AMD EPYC).", "r²SCAN+rVV10 single point on a slab in our DFT code, with a search for lower electronic states, 2 runs (150 to 176 atoms): 767 to 796 s each on 16 vCPUs (AMD EPYC).", "optB88-vdW single point on a slab in our DFT code, with a search for lower electronic states, 2 runs (150 to 176 atoms): 234 to 311 s each on 16 vCPUs (AMD EPYC).", "RPBE single point on a slab in our DFT code, with a search for lower electronic states, 2 runs (150 to 176 atoms): 158 to 303 s each on 16 vCPUs (AMD EPYC).", "rev-vdW-DF2 single point on a slab in our DFT code, with a search for lower electronic states (150 atoms): 92 s on 16 vCPUs (AMD EPYC).", "searches for saddles and their ends with a learned potential, and not DFT (176 atoms): 30 s on one shared H100.", "rev-vdW-DF2 force constants of an adsorbate by finite differences in our DFT code, 5 runs (176 atoms): 1,886 to 2,484 s each on 16 vCPUs (AMD EPYC)."]}